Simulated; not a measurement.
{"material": "amorphous SiO₂/largely crystalline HfO₂ with an oxide layer of 50% Mg and 50% Ti", "family": "dipole layers between amorphous silica and largely crystalline hafnia", "design": {"dopant": "Mg", "codopant": "Ti", "share": 50}, "added_cations_1e14_per_cm2": {"Mg": 3.63, "Ti": 3.63}, "method": "Learned potentials made this structure. NEP89 quenched the two films, and PET-MAD relaxed them, and then, with every mass set to 25 u, melted the middle of the stack at 5000 K, held it at 3200 K for 4.5 ps, cooled it to 1400 K in 9 ps and then to 100 K, and relaxed it. r²SCAN at 500 eV (PAW, Γ point, dipole correction) then relaxed it for up to 12 steps, towards 0.12 eV/Å. Atoms tagged 0 stayed where the potentials put them, and those tagged 2 moved as one body. The undoped stacks' and crystalline oxides' values were calculated beforehand in the DFT code, with the same PAW files. A threshold shift is the vacuum step of a blank, which is the same stack with a layer of HfO₂, less this stack's.", "check_against_measurements": "This method missed its check: for six elements, differences between mean shifts were 0.32 V off, where 0.25 was allowed and predicting no change gives 0.44. That supports a large change's direction, and not its size. The other quantities are unchecked. Measured with Ti alone, in other stacks: about +0.25 V for 1 nm of its oxide (Maeng et al., Applied Physics Letters 96, 082905, 2010).", "limits": "There is no silicon channel, gate metal or fixed charge, and the layer was put at the interface by hand. The potentials have no explicit long-range electrostatics. PET-MAD's energies favour large dipoles more than r²SCAN's do, so it probably exaggerates differences between layers. The slab's free faces can set its gap. The melt's height is fixed by an assumed volume for each oxide, which the added thickness mostly repeats.", "note": "This is one small glass. Its step scatters from glass to glass by 0.6 to 1.2 V, depending on the layer, so only the mean of many is a prediction. A state's shares are as the DFT code divides it among the atoms, and another division would give other shares.", "zero_of_the_shifts": "The blank only adds HfO₂ to HfO₂, which should shift nothing, yet its vacuum step lies 0.26 ± 0.05 V from that of the stack with no layer, for an unknown cause. So the zero of these shifts is unsure by about that much, and those from the blank were mostly more negative than the measured ones. This layer's mean shift is negative from the blank and positive from the stack with no layer, so the calculation doesn't show which way it moves a threshold.", "threshold_shift_of_all_cells_V": {"mean": -0.203, "standard_error": 0.084, "cells": 128, "mean_from_the_stack_with_no_layer": 0.062}, "r2SCAN": {"vacuum_step_hafnia_less_silica_eV": -1.138, "slab_gap_eV": 3.622, "highest_filled_state_shares": {"O": 0.94, "Si": 0.01, "Hf": 0.03, "Mg": 0.01, "Ti": 0.0}, "lowest_empty_state_shares": {"O": 0.2, "Si": 0.01, "Hf": 0.01, "Mg": 0.0, "Ti": 0.78}, "threshold_shift_V": -0.806, "largest_force_left_eV_per_angstrom": 0.118, "dopants": {"Mg": {"effective_coordination_number": 4.03, "oxygen_bond_angstrom": 2.016, "share_of_its_oxygens_on_Si": 0.44, "share_of_its_oxygens_on_Hf": 0.69}, "Ti": {"effective_coordination_number": 3.89, "oxygen_bond_angstrom": 1.842, "share_of_its_oxygens_on_Si": 0.57, "share_of_its_oxygens_on_Hf": 0.29}}, "Si_O_Si_bridges": 39, "oxygens_on_one_Si": 18, "O_O_bonds": 0}, "structure_from_the_learned_potentials": {"cell_angstrom": [10.5, 10.5, 29.0], "elements": "O O O O O Si Si O Si Si Si Si O O O O O O Si O O O Si O Si Si O Si Si O O O O O O Si O O O O Si O O O O Si Si Si O O O Si Si Si O O O O O O O Si O O O Si O O Si Si O O Hf Hf O Hf Hf O Hf O O O O O Hf O O O O Hf O O Hf Hf Hf Hf Hf O Hf O O Hf Hf O O O O O O O O Hf O O Hf O Hf O O O O O Hf O O Hf O O O O O Hf O O O O Hf O Hf O O O Hf O Mg O Ti O Mg O O O Mg O O Ti Ti Ti O Mg O O O O", "tags": "11100010101011010011110001001100010111001110101101010011110111000111000021212112221112111112212111112221211122222222222121111112212221112112122211111111111111111111", "positions_angstrom": [[7.347, 0.324, 10.292], [1.408, 8.578, 10.127], [9.59, 9.679, 10.583], [3.056, 2.138, 5.519], [9.836, 2.84, 7.812], [6.588, 8.017, 8.768], [10.431, 8.35, 10.786], [6.633, 6.939, 7.564], [2.912, 8.176, 9.654], [5.746, 5.693, 7.076], [5.004, 3.842, 11.324], [9.728, 3.36, 6.257], [7.948, 10.389, 12.948], [8.825, 7.15, 18.839], [7.892, 8.933, 8.614], [0.056, 0.676, 13.93], [4.562, 0.267, 6.686], [6.863, 2.815, 7.752], [5.077, 6.793, 11.232], [9.591, 4.485, 10.933], [3.604, 1.447, 13.952], [6.287, 7.294, 10.222], [1.737, 2.535, 6.352], [1.404, 1.349, 7.429], [3.181, 6.99, 6.932], [10.458, 5.661, 10.288], [0.522, 5.616, 8.761], [4.098, 9.515, 7.553], [0.93, 6.768, 12.806], [6.487, 4.751, 14.957], [2.936, 9.624, 8.704], [5.341, 8.984, 8.442], [10.031, 4.957, 6.382], [5.774, 1.016, 12.522], [1.696, 6.51, 6.53], [0.366, 1.743, 15.14], [3.389, 0.314, 11.479], [5.498, 6.621, 12.808], [3.284, 7.019, 8.566], [5.412, 4.876, 8.438], [7.288, 0.915, 11.821], [0.678, 1.564, 9.849], [6.162, 4.157, 12.462], [1.871, 3.975, 7.121], [7.244, 7.423, 15.09], [6.883, 3.196, 6.157], [6.04, 7.945, 16.027], [4.13, 1.328, 12.412], [3.531, 8.483, 6.43], [7.952, 2.357, 11.704], [0.426, 2.668, 5.397], [3.081, 0.533, 15.154], [5.512, 3.273, 8.552], [0.095, 1.511, 8.384], [9.623, 7.085, 10.226], [8.23, 5.814, 12.999], [3.854, 7.864, 10.923], [0.208, 8.204, 12.387], [6.562, 4.777, 6.027], [3.87, 2.876, 11.907], [4.015, 4.742, 13.968], [8.551, 10.157, 9.423], [9.449, 0.382, 8.286], [4.343, 6.039, 6.352], [8.344, 2.953, 5.549], [5.548, 5.185, 13.704], [5.621, 2.961, 10.108], [5.883, 9.563, 15.782], [0.892, 5.282, 7.222], [4.426, 1.811, 6.31], [4.299, 2.592, 7.733], [5.72, 2.302, 5.462], [7.403, 1.79, 23.173], [0.415, 2.742, 19.469], [2.15, 0.646, 23.593], [0.159, 8.38, 19.373], [3.902, 1.796, 23.173], [5.702, 9.598, 20.048], [7.275, 8.404, 19.372], [2.147, 5.9, 23.601], [0.4, 3.05, 21.594], [9.15, 8.34, 23.542], [5.699, 1.819, 18.921], [2.164, 5.754, 16.101], [3.962, 2.912, 19.438], [5.655, 0.646, 23.596], [3.919, 4.086, 17.91], [8.672, 10.145, 15.492], [2.16, 1.637, 19.008], [7.43, 2.909, 19.467], [9.139, 1.807, 19.055], [0.397, 5.575, 21.786], [3.898, 7.05, 23.17], [2.236, 10.324, 17.848], [9.15, 9.707, 22.064], [2.076, 4.79, 14.436], [9.401, 5.381, 18.141], [5.665, 4.151, 19.949], [7.857, 3.429, 15.785], [0.283, 5.559, 13.676], [9.148, 5.898, 23.603], [0.399, 1.793, 23.174], [5.651, 9.711, 22.068], [4.155, 9.671, 18.158], [5.65, 5.902, 23.6], [2.119, 9.196, 19.768], [3.85, 0.892, 16.53], [2.175, 4.124, 19.939], [7.402, 0.325, 21.775], [5.649, 3.088, 23.548], [9.151, 3.084, 23.556], [2.149, 9.714, 22.064], [2.147, 8.341, 23.536], [0.399, 8.301, 21.584], [7.4, 7.047, 23.173], [0.399, 0.328, 21.778], [9.15, 4.457, 22.081], [7.409, 3.048, 21.594], [5.646, 8.342, 23.542], [6.271, 7.496, 17.57], [3.901, 8.302, 21.584], [6.754, 1.726, 16.082], [2.223, 5.288, 18.072], [3.564, 6.593, 18.641], [0.236, 9.892, 18.038], [5.718, 0.36, 17.443], [4.602, 7.287, 15.586], [7.405, 8.297, 21.586], [3.899, 5.574, 21.787], [7.612, 4.083, 17.843], [3.903, 0.328, 21.78], [5.65, 4.462, 22.078], [2.152, 3.087, 23.548], [5.802, 7.047, 19.921], [9.183, 4.255, 19.929], [9.058, 5.308, 16.118], [0.398, 7.049, 23.17], [0.679, 6.514, 18.638], [4.183, 8.231, 19.566], [9.149, 0.641, 23.594], [9.074, 9.381, 20.048], [7.402, 5.574, 21.787], [2.147, 4.46, 22.077], [3.902, 3.05, 21.591], [9.094, 0.391, 17.412], [2.288, 6.965, 13.67], [9.45, 9.705, 14.036], [8.727, 3.339, 13.988], [2.1, 0.416, 10.154], [7.409, 10.02, 18.047], [3.12, 9.514, 14.612], [1.204, 3.054, 14.704], [5.406, 5.684, 18.546], [9.815, 7.924, 14.629], [0.47, 3.994, 17.939], [8.739, 6.474, 14.624], [2.894, 7.843, 15.354], [8.41, 4.045, 12.373], [4.493, 5.302, 10.856], [6.918, 0.286, 14.664], [9.648, 2.037, 16.18], [1.572, 0.806, 15.892], [1.204, 6.075, 11.317], [2.165, 8.524, 16.808]]}, "structure_after_r2SCAN": {"cell_angstrom": [10.5, 10.5, 29.0], "elements": "O O O O O Si Si O Si Si Si Si O O O O O O Si O O O Si O Si Si O Si Si O O O O O O Si O O O O Si O O O O Si Si Si O O O Si Si Si O O O O O O O Si O O O Si O O Si Si O O Hf Hf O Hf Hf O Hf O O O O O Hf O O O O Hf O O Hf Hf Hf Hf Hf O Hf O O Hf Hf O O O O O O O O Hf O O Hf O Hf O O O O O Hf O O Hf O O O O O Hf O O O O Hf O Hf O O O Hf O Mg O Ti O Mg O O O Mg O O Ti Ti Ti O Mg O O O O", "tags": "11100010101011010011110001001100010111001110101101010011110111000111000021212112221112111112212111112221211122222222222121111112212221112112122211111111111111111111", "positions_angstrom": [[7.347, 0.381, 10.263], [1.386, 8.595, 10.064], [9.563, 9.687, 10.578], [3.056, 2.138, 5.519], [9.836, 2.84, 7.812], [6.588, 8.017, 8.768], [10.43, 8.379, 10.771], [6.633, 6.939, 7.564], [2.898, 8.185, 9.639], [5.746, 5.693, 7.076], [5.023, 3.911, 11.307], [9.728, 3.36, 6.257], [7.972, 10.518, 12.914], [8.936, 7.323, 18.768], [7.892, 8.933, 8.614], [0.09, 0.827, 13.884], [4.562, 0.267, 6.686], [6.863, 2.815, 7.752], [5.074, 6.853, 11.222], [9.649, 4.502, 10.925], [3.626, 1.58, 13.898], [6.294, 7.326, 10.222], [1.737, 2.535, 6.352], [1.404, 1.349, 7.429], [3.181, 6.99, 6.932], [10.498, 5.686, 10.293], [0.522, 5.616, 8.761], [4.098, 9.515, 7.553], [1.028, 6.859, 12.758], [6.556, 4.871, 14.912], [2.936, 9.624, 8.704], [5.341, 8.984, 8.442], [10.031, 4.957, 6.382], [5.776, 1.114, 12.459], [1.696, 6.51, 6.53], [0.417, 1.885, 15.096], [3.397, 0.388, 11.44], [5.526, 6.709, 12.782], [3.284, 7.019, 8.566], [5.412, 4.876, 8.438], [7.292, 1.012, 11.778], [0.662, 1.564, 9.852], [6.187, 4.24, 12.432], [1.871, 3.975, 7.121], [7.292, 7.552, 14.993], [6.883, 3.196, 6.157], [6.115, 8.104, 15.952], [4.135, 1.416, 12.359], [3.531, 8.483, 6.43], [7.956, 2.449, 11.672], [0.426, 2.668, 5.397], [3.122, 0.661, 15.098], [5.512, 3.273, 8.552], [0.095, 1.511, 8.384], [9.635, 7.092, 10.247], [8.288, 5.916, 12.939], [3.845, 7.911, 10.909], [0.295, 8.275, 12.348], [6.562, 4.777, 6.027], [3.866, 2.961, 11.858], [4.074, 4.824, 13.944], [8.538, 10.172, 9.414], [9.449, 0.382, 8.286], [4.343, 6.039, 6.352], [8.344, 2.953, 5.549], [5.597, 5.28, 13.671], [5.639, 2.997, 10.111], [5.948, 9.718, 15.725], [0.892, 5.282, 7.222], [4.426, 1.811, 6.31], [4.299, 2.592, 7.733], [5.72, 2.302, 5.462], [7.521, 1.957, 23.116], [0.526, 2.918, 19.417], [2.268, 0.814, 23.535], [0.262, 8.543, 19.319], [4.02, 1.964, 23.115], [5.819, 9.77, 19.982], [7.392, 8.573, 19.304], [2.265, 6.067, 23.543], [0.518, 3.217, 21.536], [9.268, 8.507, 23.484], [5.802, 2.004, 18.849], [2.25, 5.908, 16.057], [4.073, 3.089, 19.381], [5.773, 0.813, 23.538], [4.024, 4.255, 17.853], [8.707, 10.316, 15.454], [2.261, 1.816, 18.951], [7.54, 3.072, 19.42], [9.249, 1.982, 19.013], [0.516, 5.742, 21.728], [4.016, 7.217, 23.113], [2.33, 10.493, 17.803], [9.269, 9.875, 22.006], [2.145, 4.918, 14.416], [9.506, 5.55, 18.086], [5.778, 4.326, 19.892], [7.933, 3.577, 15.755], [0.344, 5.708, 13.671], [9.266, 6.065, 23.546], [0.518, 1.96, 23.116], [5.77, 9.878, 22.01], [4.248, 9.852, 18.126], [5.768, 6.069, 23.542], [2.223, 9.361, 19.714], [3.913, 1.018, 16.458], [2.288, 4.302, 19.881], [7.521, 0.492, 21.718], [5.768, 3.256, 23.49], [9.269, 3.252, 23.498], [2.267, 9.881, 22.006], [2.265, 8.508, 23.479], [0.517, 8.468, 21.526], [7.519, 7.214, 23.115], [0.517, 0.495, 21.72], [9.268, 4.624, 22.023], [7.528, 3.215, 21.537], [5.764, 8.51, 23.485], [6.372, 7.673, 17.493], [4.019, 8.469, 21.526], [6.809, 1.896, 16.026], [2.327, 5.465, 18.025], [3.656, 6.775, 18.59], [0.337, 10.047, 17.984], [5.797, 0.518, 17.403], [4.678, 7.438, 15.524], [7.523, 8.464, 21.528], [4.017, 5.742, 21.73], [7.728, 4.229, 17.786], [4.022, 0.495, 21.722], [5.768, 4.63, 22.02], [2.27, 3.255, 23.49], [5.914, 7.218, 19.854], [9.284, 4.436, 19.869], [9.123, 5.483, 16.064], [0.516, 7.216, 23.112], [0.773, 6.68, 18.571], [4.288, 8.404, 19.517], [9.267, 0.809, 23.536], [9.184, 9.555, 19.982], [7.52, 5.741, 21.729], [2.265, 4.628, 22.019], [4.02, 3.217, 21.533], [9.192, 0.548, 17.388], [2.389, 7.07, 13.604], [9.477, 9.857, 14.006], [8.806, 3.458, 13.955], [2.098, 0.426, 10.131], [7.498, 10.195, 17.979], [3.15, 9.651, 14.528], [1.261, 3.189, 14.665], [5.5, 5.861, 18.486], [9.852, 8.092, 14.585], [0.574, 4.162, 17.884], [8.803, 6.614, 14.56], [2.964, 7.988, 15.304], [8.438, 4.138, 12.352], [4.498, 5.364, 10.841], [6.957, 0.458, 14.622], [9.712, 2.199, 16.143], [1.622, 0.947, 15.845], [1.261, 6.12, 11.286], [2.267, 8.68, 16.762]]}, "run_times": ["melt and quench of 2 cells with the learned potential PET-MAD, 64 runs (164 atoms): 3,174 to 5,339 s each on 4 vCPUs (AMD EPYC, Intel Xeon).", "r²SCAN relaxation, 128 runs (164 atoms): 105 to 850 s each on 16 vCPUs (AMD EPYC, Intel Xeon).", "HSE06 single point, 4 runs (164 atoms): 424 to 1,184 s each on 16 vCPUs (AMD EPYC, Intel Xeon)."]}